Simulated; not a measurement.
{"formula": "PdGaSn", "space_group": "F-43m", "property": "Mössbauer parameters", "of": {"nucleus": "119Sn"}, "method": {"name": "r²SCAN", "program": "dft", "known_error": "In our tests its isomer shifts missed 27 measured ones by 0.12 mm/s on average, and its splittings were typically a quarter off, and too large for tin(II)."}, "notes": ["The parameters are for atoms at rest. Velocities are for the γ ray of 23.87 keV.", "The isomer shift is against CaSnO₃ or SnO₂, from the density at the nucleus by a straight line that is fitted to the measured shifts of 27 sites. How well it ranks similar crystals hasn't been tested.", "The values leave out spin–orbit coupling.", "The remaining notes are on the crystal's structure and ground state.", "r²SCAN puts grey tin, the reference for Sn, about 0.1 eV per atom too far below white tin, the metal (against the real difference in Mehl et al., arXiv:2010.07168). So a metal's formation energy can be about 0.1 eV too high for each Sn atom, as our fit to measured intermetallics also finds, with a wide scatter. That changes its energy above the hull only where elemental Sn is a competing phase."], "structure": {"cell": {"a": 6.207}, "sites": [["Pd", "4a", 0, 0, 0], ["Ga", "4c", 0.25, 0.25, 0.25], ["Sn", "4d", 0.75, 0.75, 0.75]], "relaxed_in": "r²SCAN", "starting_structure": "a calculated one from the Open Quantum Materials Database"}, "values": {"sites": {"Sn": {"isomer_shift_mm_per_s": 1.97, "quadrupole_splitting_mm_per_s": 0}}}, "ground_state": {"method": "r²SCAN", "program": "dft", "energy_above_hull_meV_per_atom": 48, "magnetic_order": "none"}, "notes_on_the_results": {"notes": ["By Löwdin's projections, Sn's valence shell holds 1.34 s and 2.47 p electrons. These counts move charge from anions to cations, so they compare only between sites with like neighbours, and to about 0.03 electron. In a few test crystals an s electron was worth about +3.6 mm/s of shift, and a p electron −0.4."]}, "run_times": {"this_property": ["r²SCAN single point with electric field gradients, 2 runs (3 atoms): 12 s (19×19×19 k-mesh) and 29 s (26×26×26 k-mesh) on 4 vCPUs (AMD EPYC).", "r²SCAN single point (3 atoms, 15×15×15 k-mesh): 12 s on 4 vCPUs (AMD EPYC).", "Together these used 3.5 vCPU-minutes."]}}